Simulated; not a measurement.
{"formula": "Cu(BF4)2", "space_group": "C2/m", "property": "magnetic ground state among collinear orders", "method": {"name": "r²SCAN+U+rVV10 (U = 3 eV on Cu)", "program": "dft", "known_error": "It can choose the wrong order, or give one to a crystal that really has none, and on three antiferromagnets of divalent Cu in our tests, r²SCAN with a U made the strongest coupling 1.3 to 1.9 times the measured one. Its competing phases and elements may have used any of our builds. Put on one zero, their energies agreed within 0.13 meV per atom in nine of ten, but about one magnetic run in fifty ended in another state."}, "notes": ["The moments are spins alone, and a site's is that within a sphere whose radius is about 0.4 of its atom's shortest bond.", "A label such as F1 counts that element's sites, in the structure's order.", "In our tests on five chlorides and bromides, the gap in r²SCAN with a U was up to 1.5 eV too narrow. We have tested no fluoride, whose gap may be several eV too narrow."], "caution": "Some of these results are doubtful; see the notes after them.", "structure": {"cell": {"a": 9.395, "b": 5.882, "c": 4.593, "beta": 103.74}, "sites": [["Cu", "2a", 0, 0, 0], ["B", "4i", 0.1966, 0, 0.6627], ["F", "4i", 0.1615, 0, 0.3352], ["F", "4i", 0.343, 0, 0.7599], ["F", "8j", 0.1264, 0.189, 0.7567]], "relaxed_in": "r²SCAN+U+rVV10 (U = 3 eV on Cu)", "starting_structure": "a calculated one from the Alexandria database"}, "values": {"magnetic_order": "antiferromagnetic", "kind_of_order_is_decided_in_this_method": false, "net_moment_μB_per_formula_unit": 0.0, "site_moments_μB": {"Cu": [0.83, -0.83], "F1": [0.03, -0.03]}, "list_of_orders": [{"order": "the ground state's order (spins opposed in all of the Cu–Cu pairs at 4.59 Å and half at 5.54 Å)", "energy_meV_per_magnetic_atom": -0.4}, {"order": "spins opposed in all of the Cu–Cu pairs at 4.59 Å and all at 5.54 Å", "energy_meV_per_magnetic_atom": -0.4}, {"order": "spins opposed in all of the Cu–Cu pairs at 4.59 Å and none at 5.54 Å", "energy_meV_per_magnetic_atom": -0.4}, {"order": "spins opposed in none of the Cu–Cu pairs at 4.59 Å and all at 5.54 Å", "energy_meV_per_magnetic_atom": 0.0}, {"order": "parallel spins", "energy_meV_per_magnetic_atom": 0}]}, "ground_state": {"method": "r²SCAN+U+rVV10", "program": "dft", "energy_above_hull_meV_per_atom": 35}, "notes_on_the_results": {"notes": ["By their coarse meshes of k-points, the list's energies can be several meV off.", "The lowest orders that were compared lie within 1 meV per magnetic atom of each other, so in this method the crystal would order only below about 10 K, if at all, unless other pairs of spins couple more strongly.", "The magnetic order is undecided, since the lowest states are too close to rank with confidence. One of them has a net moment of 1.0 μB per formula unit, and the values are for another. Spins are opposed in all of the Cu–Cu pairs at 4.59 Å and in half at 5.54 Å. The spins form alternating (1 1 −1) layers, 3.5 Å apart.", "This is the lowest state found from seven collinear starts. The list's distances and energies, per Cu, are from rougher runs with fewer k-points, on the structure relaxed from parallel spins. With the full k-points, and relaxed only where that promised a gain, this state lies 0.4 meV per Cu below parallel spins. Relaxing this order promised next to no gain, so its structure is the one to which the parallel start relaxed. The gap depends on the order: in r²SCAN+U+rVV10 and on the same k-points, another state, with a net moment of 1.0 μB per formula unit, has a gap that is 0.10 eV narrower. The list leaves out further states, from 0.0 up.", "The electrons with a U may settle in several states, and this is the lowest that a search found in this cell."]}}